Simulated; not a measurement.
{"formula": "Co(IO3)2·4H2O", "space_group": "P2_1/c", "property": "Bader charges", "method": {"name": "r²SCAN+rVV10, with Bader's analysis of the density", "program": "our DFT code", "known_error": "In our tests on over 100 crystals, our DFT code's and VASP's mean charges of an element differed by 0.01 e in the median, and by about 0.3 e at most, in perchlorates, where our DFT code's match a calculation with all the electrons."}, "notes": ["Sites are numbered by element in the order of the structure's list, and are given only where an element's atoms differ by 0.05 e or more.", "A Bader charge is not an oxidation state: in a salt it's usually smaller, and in an alloy it also counts how the atoms share the space.", "Our own script averages the atoms' charges, and gives any maximum of the density on a bond between two like atoms of a non-metal or metalloid to those atoms.", "The values leave out spin–orbit coupling.", "The remaining notes are on the crystal's structure and ground state.", "Without a U, the gap in r²SCAN+rVV10 of a compound with moments on an open d shell can be several times too narrow.", "r²SCAN+rVV10 can choose the wrong magnetic order, or give one to a crystal that really has none."], "caution": "The crystal's structure or ground state is in some doubt; see the notes after the results.", "values": {"mean_charges_e": {"Co": 1.46, "H": 0.64, "I": 2.68, "O": -1.19}, "charges_of_unlike_sites_e": {"O1": -1.26, "O2": -1.15, "O3": -1.26, "O4": -1.16, "O5": -1.15}, "mean_basin_volumes_Å3": {"Co": 9.2, "H": 1.6, "I": 17.4, "O": 15.9}}, "structure": {"cell": {"a": 8.325, "b": 6.277, "c": 8.364, "beta": 99.62}, "sites": [["Co", "2a", 0, 0, 0], ["H", "4e", 0.01, 0.1172, 0.3113], ["H", "4e", 0.1598, 0.5101, 0.261], ["H", "4e", 0.2684, 0.613, 0.728], ["H", "4e", 0.2799, 0.7198, 0.5568], ["I", "4e", 0.3399, 0.1854, 0.5339], ["O", "4e", 0.0659, 0.5866, 0.2898], ["O", "4e", 0.1186, 0.2131, 0.4816], ["O", "4e", 0.2412, 0.5937, 0.6099], ["O", "4e", 0.3447, 0.5789, 0.9415], ["O", "4e", 0.3492, 0.1073, 0.744]], "relaxed_in": "r²SCAN+rVV10", "starting_structure": "a measured one from the Crystallography Open Database"}, "ground_state": {"method": "r²SCAN+rVV10", "program": "our DFT code", "energy_above_hull_meV_per_atom": 10, "magnetic_order": "ferromagnetic", "kind_of_order_is_decided_in_this_method": false}, "notes_on_the_results": {"notes": ["The remaining notes are on the crystal's structure and ground state.", "Its volume ends 6% smaller than in the measured structure from which it began. The calculation leaves out thermal and zero-point expansion.", "Learned potentials relaxed some other structures of this formula and put them higher, and DFT didn't calculate them, so one may still be lower.", "The magnetic order is undecided, since the lowest states are too close to rank with confidence."]}, "run_times": {"this_property": ["Our DFT code, r²SCAN+rVV10 single point with Bader charges (42 atoms, 90 k-points, spin-polarised): 2.8 min on 16 vCPUs (Intel Xeon)."]}}